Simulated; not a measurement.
{"formula": "C18H14N2O3", "space_group": "P-1", "property": "band gap", "method": {"name": "HSE06, without phonons or spin–orbit coupling, but for the values that name the coupling", "program": "dft", "known_error": ""}, "notes": ["Coordinates of k are in the reciprocal axes of the conventional cell."], "structure": {"cell": {"a": 7.612, "b": 8.491, "c": 10.831, "alpha": 103.88, "beta": 94.31, "gamma": 94.51}, "sites": [["C", "2i", -0.0011, 0.4708, 0.2643], ["C", "2i", 0.0393, 0.6349, 0.3242], ["C", "2i", 0.0598, 0.1763, 0.2444], ["C", "2i", 0.0883, 0.3533, 0.3066], ["C", "2i", 0.1684, 0.686, 0.4278], ["C", "2i", 0.1872, 0.3666, 0.9857], ["C", "2i", 0.2094, 0.8631, 0.4923], ["C", "2i", 0.2187, 0.404, 0.4097], ["C", "2i", 0.2576, 0.5678, 0.4694], ["C", "2i", 0.2644, 0.091, 0.9672], ["C", "2i", 0.2972, 0.2657, 0.0247], ["C", "2i", 0.3365, 0.603, 0.1182], ["C", "2i", 0.3434, 0.7717, 0.1586], ["C", "2i", 0.4011, 0.2335, 0.6972], ["C", "2i", 0.4109, 0.4011, 0.7382], ["C", "2i", 0.4475, 0.3349, 0.1183], ["C", "2i", 0.4578, 0.5124, 0.1668], ["C", "2i", 0.4765, 0.8534, 0.2506], ["H", "2i", 0.0278, 0.2733, 0.7101], ["H", "2i", 0.0996, 0.5651, 0.8175], ["H", "2i", 0.075, 0.3218, 0.9153], ["H", "2i", 0.1215, 0.9001, 0.5675], ["H", "2i", 0.1957, 0.8059, 0.8375], ["H", "2i", 0.1917, 0.9388, 0.4246], ["H", "2i", 0.243, 0.8366, 0.1215], ["H", "2i", 0.2895, 0.3121, 0.4407], ["H", "2i", 0.2982, 0.169, 0.6239], ["H", "2i", 0.318, 0.4696, 0.6979], ["H", "2i", 0.3452, 0.8879, 0.5372], ["H", "2i", 0.3635, 0.0124, 0.9876], ["H", "2i", 0.3597, 0.6062, 0.5491], ["H", "2i", 0.4819, 0.985, 0.2818], ["O", "2i", 0.1687, 0.0832, 0.2624], ["O", "2i", 0.2021, 0.5283, 0.0273], ["O", "2i", 0.4407, 0.7483, 0.8468], ["N", "2i", 0.0941, 0.8775, 0.8349], ["N", "2i", 0.1214, 0.0382, 0.8932]], "relaxed_in": "r²SCAN+rVV10", "starting_structure": "a measured one from the Crystallography Open Database"}, "values": {"band_gap_eV": 3.47, "gap_type": "indirect, but nearly direct", "valence_top_at": "zone-boundary point k = (0, 0.5, 0)", "conduction_bottom_at": "zone-boundary point k = (0.5, 0, 0)", "least_direct_gap_eV": 3.48, "least_direct_gap_at": "zone-boundary point k = (0.5, 0, 0)", "band_gap_with_spin_orbit_eV": 3.47}, "ground_state": {"method": "r²SCAN+rVV10", "program": "dft", "energy_above_hull_meV_per_atom": 240, "band_gap_eV": 2.67, "magnetic_order": "none"}, "notes_on_the_results": {"notes": ["Spin–orbit coupling doesn't change the gap in r²SCAN on this structure, and so is taken not to change HSE06's."]}, "run_times": {"this_property": ["HSE06 single point with band energies (74 atoms, 18 k-points, bands at 7 k-points): 67 s on 32 vCPUs (Intel Xeon).", "r²SCAN single point, 2 runs (74 atoms): 9 s (18 k-points) and 36 s (72 k-points) on 16 vCPUs (Intel Xeon).", "r²SCAN single point with band energies, 2 runs (74 atoms, 18 k-points): 38 s (bands at 46 k-points) and 54 s (bands at 96 k-points) on 16 vCPUs (Intel Xeon).", "r²SCAN+SOC single point with band energies (74 atoms, 18 k-points, with a search for the band edges over many further k-points): 42 s on 16 vCPUs (Intel Xeon).", "Together these used 83 vCPU-minutes.", "Of these, the runs added for a study of the band edges with spin–orbit coupling (methods run: r²SCAN, r²SCAN+SOC) used 48 vCPU-minutes.", "A calculation may also rest on runs that weren't added for it."]}}